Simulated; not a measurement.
{"formula": "SrPu(PO4)2", "space_group": "C2/m", "property": "relaxed structure and formation energy", "method": {"name": "r²SCAN", "program": "dft", "known_error": "On compounds of Pa to Cm in our tests, with or without rVV10, it missed over 50 measured formation enthalpies by 0.07 to 0.08 eV per atom and 147 volumes by 2.2% on average."}, "notes": ["A learned potential took the relaxation's first steps, and DFT finished it. No distortion of lower symmetry was looked for, except any that an order of spins or orbitals brings, so the crystal may be unstable against one.", "The values with spin–orbit coupling rest on a further run, with no atom moved and the spins started along c. All the others leave it out. With Pa to Cm we haven't tested the coupling's effect on the formation energy against measurement, and it can differ much between functionals and between programs.", "The hull is built from a list of measured and predicted phases of these elements, in the same method. Most of those were relaxed by a learned potential and then loosely by DFT, which in a few left the potential's cell as it was.", "In our tests the cohesive energies of Th to Cm missed by up to 1 eV per atom.", "The density takes Pu's mass number as 244.", "A label such as O1 counts that element's sites, in the structure's order.", "Our list of phases has no other structure of this formula, so none was compared.", "A partly filled 5f shell has several states in r²SCAN, and a calculation can end in one that is up to 0.1 eV per atom above the lowest, with another gap and another ranking of the magnetic orders.", "The moments on plutonium are the spins alone, without the orbital moment, which opposes the spin and is usually as large or larger. The real moments on plutonium, and their order, may be quite different, or they may vanish.", "Plutonium has no stable isotope, so this crystal is radioactive.", "r²SCAN can choose the wrong magnetic order, or give one to a crystal that really has none."], "caution": "Some of these results are doubtful; see the notes after them.", "structure": {"cell": {"a": 8.007, "b": 5.335, "c": 7.983, "beta": 91.79}, "sites": [["Sr", "2a", 0, 0, 0], ["Pu", "2c", 0, 0, 0.5], ["P", "4i", 0.3825, 0, 0.7389], ["O", "4i", 0.2673, 0, 0.5789], ["O", "4i", 0.2995, 0, 0.9051], ["O", "8j", 0.0076, 0.2612, 0.2758]], "relaxed_in": "r²SCAN", "before_relaxation": {"source": "a calculated one from the Open Quantum Materials Database", "space_group": "C2/m", "cell": {"a": 8.284, "b": 5.429, "c": 7.771, "beta": 91.79}, "sites": [["Sr", "2a", 0, 0, 0], ["Pu", "2c", 0, 0, 0.5], ["P", "4i", 0.3701, 0, 0.7395], ["O", "4i", 0.2589, 0, 0.5745], ["O", "4i", 0.2882, 0, 0.9103], ["O", "8j", 0.0215, 0.2649, 0.2756]]}}, "values": {"formation_energy_eV_per_atom": -2.975, "energy_above_hull_meV_per_atom": 10, "cohesive_energy_eV_per_atom": 5.85, "band_gap_eV": 1.28, "gap_is_direct": false, "least_direct_gap_eV": 1.31, "density_g_per_cm3": 5.08, "volume_Å3_per_atom": 14.2, "magnetic_order": "ferromagnetic", "kind_of_order_is_decided_in_this_method": false, "net_moment_μB_per_formula_unit": 4.0, "formation_energy_with_spin_orbit_eV_per_atom": -2.988, "band_gap_with_spin_orbit_eV": 1.3, "dimensions_of_bonding": 3, "is_polar": false, "nearest_neighbours_Å": {"P–O": 1.5, "Pu–O": 2.21, "Sr–O": 2.54}, "neighbours": {"Sr": "10 O (2 at 2.54, 4 at 2.60 and 4 at 3.19 Å)", "Pu": "6 O (2 at 2.21 and 4 at 2.27 Å) [PuO₆ octahedron, angles 76 to 104°]", "P": "4 O (1 at 1.50 and 3 at 1.55 Å)", "O1": "1 P at 1.55 Å and 1 Pu at 2.21 Å", "O2": "1 P at 1.50 Å and 3 Sr (1 at 2.54 and 2 at 3.19 Å)", "O3": "1 P at 1.55 Å, 1 Pu at 2.27 Å and 1 Sr at 2.60 Å"}, "shortest_distances_of_other_pairs_Å": {"Sr–P": 3.5, "Sr–Pu": 3.99}, "lowest_mixture_of_other_formulas": [{"formula": "Pu2O(PO4)2", "space_group": "Cmce", "share_of_atoms": 0.542, "formation_energy_eV_per_atom": -2.954, "structure_is_by_analogy": true}, {"formula": "Sr2P2O7", "space_group": "Pnma", "share_of_atoms": 0.458, "formation_energy_eV_per_atom": -3.023, "structure_is_from": "the Materials Project"}], "energy_above_that_mixture_meV_per_atom": 10}, "notes_on_the_results": {"notes": ["Through its 10 O, Sr shares edges with 6 Sr, 2 Pu and 4 P, and corners with 2 P. Through its 6 O, Pu shares edges with 2 Sr, and corners with 6 P. Through its 4 O, P shares edges with 2 Sr, and corners with 1 Sr and 3 Pu.", "The formation energy is relative to fcc Sr (ferromagnetic in r²SCAN, unlike the real metal; the moments lower that metal by about 8 meV per Sr atom), distorted δ-Pu (not its usual form, antiferromagnetic in r²SCAN, unlike the real metal), black P (measured enthalpies usually start from red P or else from white P, which lies higher) and O₂ molecules.", "The magnetic order is undecided, since the lowest states are too close to rank with confidence.", "The band gap is indirect, from the zone-boundary point k = (0.5, 0.5, 0) to the zone-boundary point k = (1, 0, −0.5). Both edges of the gap belong to the majority spin. The least direct gap within one spin lies at the zone-boundary point k = (0.5, 0.5, 0). r²SCAN puts the filled 5f levels of plutonium too high and the empty ones too low, so the real gap may be much wider than r²SCAN's, as it was by 1.5 to 2 eV in our tests of three dioxides. Here k is in the reciprocal axes of the conventional cell."]}, "run_times": {"relaxation_and_ground_state": ["The learned potential PET-OMat, first guess at the structure, which DFT may not use (12 atoms): 9 s on 4 vCPUs (AMD EPYC).", "r²SCAN single point, 8 runs (spin-polarised): from 14 s (12 atoms, 32 k-points, light settings) to 44 s (24 atoms, 16 k-points, light settings) on 4 vCPUs (Intel Xeon), summing to 4.0 min.", "r²SCAN single point, 4 runs (spin-polarised): from 28 s (12 atoms, 256 k-points) to 75 s (48 atoms, 64 k-points) on 16 vCPUs, summing to 3.3 min.", "r²SCAN relaxation (12 atoms, 48 k-points, spin-polarised, 10 steps): 96 s on 16 vCPUs (Intel Xeon).", "r²SCAN single point with band energies, 3 runs (12 atoms, 256 k-points, spin-polarised): from 38 s (bands at 15 k-points) to 56 s (bands at 121 k-points) on 16 vCPUs (Intel Xeon), summing to 2.5 min.", "r²SCAN single point with band energies (12 atoms, 32 k-points, bands at 17 k-points, spin-polarised): 29 s on 4 vCPUs (Intel Xeon).", "r²SCAN+SOC single point with band energies (12 atoms, 32 k-points, bands at 17 k-points): 67 s on 16 vCPUs (Intel Xeon).", "Together these used 2.6 vCPU-hours."]}}